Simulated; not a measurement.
{"formula": "MgRuZn4", "space_group": "Immm", "property": "optical response and colour of a metal", "method": {"name": "r²SCAN", "program": "dft", "known_error": "In our tests on 21 metals, its reflectance near 633 nm missed the measured one by 4 percentage points in the median, but by 19 to 28 in copper, TiN and AuAl₂, and in an earlier test by 38 in VN."}, "notes": ["The spectrum is that of independent particles, without local fields or spin–orbit coupling. The free electrons' damping isn't calculated, but taken as 0.1 eV. The transitions between bands are smeared by 0.1 eV, and their lifetimes, which would smooth peaks and dips, are left out.", "A reflectance is a flat surface's at normal incidence, and the colour is that of its mirror reflection in daylight. They and ε are means over polarisations. The film is free-standing and has that mean ε, and the sunlight is AM1.5G. The sphere is far smaller than the wavelength, and a value for a range is a mean over photon energy. The dip is the lowest clear local minimum from 390 to 750 nm, and its place is only rough.", "The lowest plasmon is taken as the first energy at which ε₁ rises through zero with an ε₂ under 2, or under 5 if that zero is sharp. The strongest peak of energy loss can lie far higher. Over 8 eV ε₁ often grazes zero, so the plasmon can be many eV wide, and another zero could have counted. Its energy hasn't been tested against measurement."], "structure": {"cell": {"a": 4.189, "b": 5.427, "c": 7.495}, "sites": [["Mg", "2a", 0, 0, 0], ["Ru", "2d", 0.5, 0, 0.5], ["Zn", "8l", 0, 0.2414, 0.3351]], "relaxed_in": "r²SCAN", "starting_structure": "a calculated one from the Alexandria database"}, "values": {"unscreened_plasma_energy_of_free_electrons_eV": 4.25, "least_unscreened_plasma_energy_over_polarisations_eV": 3.02, "polarisation_of_plasmon_and_onset": "along b", "lowest_plasmon_eV": 14.31, "interband_onset_eV": null, "reflectance_percent": {"450 nm": 51, "550 nm": 47, "633 nm": 47, "650 nm": 46}, "permittivity_at_633_nm": {"ε1": 9.1, "ε2": 18}, "dip_in_reflectance": {"wavelength_nm": 670, "reflectance_percent": 46}, "interband_ε2": {"0.5 eV": 19, "0.75 eV": 20, "1 eV": 14, "1.25 eV": 22, "1.5 eV": 18, "2 eV": 18, "3 eV": 20, "5 eV": 10}, "colour_CIELAB": {"L*": 75, "a*": 0, "b*": -3, "C*": 3}, "sunlight_absorbed_by_an_opaque_piece_percent": 49, "daylight_through_a_10_nm_film_percent": 24, "width_of_hyperbolic_range_eV": 0.0, "absorption_of_a_small_sphere_in_water_um2_per_um3": {"400 to 700 nm": 10, "700 to 1350 nm": 5.7}, "mean_interband_ε2_from_800_to_2500_nm": 19}, "ground_state": {"method": "r²SCAN", "program": "dft", "energy_above_hull_meV_per_atom": 44, "magnetic_order": "none"}, "notes_on_the_results": {"notes": ["The free electrons' plasma energy is 4.25 eV (4.6 along a, 4.9 along b and 3.0 along c). The plasmon is given for light polarised along b, where the crystal conducts best. That polarisation's ε₁ first rises through zero at 1.10 eV, but with an ε₂ of 15 that is too damped to count as a plasmon. The lowest zero that is sharp, or has little loss, is the plasmon at 14.31 eV.", "Up to 8 eV, the mean ε₂ of the transitions between bands has local peaks of 22 at 0.6 eV, 22 at 1.3 eV and 22 at 3.5 eV. For light polarised along b, the ε₂ of the transitions between bands is already over 1 at 0.3 eV, the lowest energy that is looked at, so no onset is given. A clear window, in which it stays under 1 just above the plasmon, is looked for only where the plasmon lies under 5 eV.", "At 633 nm, by axis, ε is 3.5 + 23i along a, 8.3 + 11i along b and 16 + 19i along c. Depending on the polarisation, it reflects 54% along a, 39% along b and 48% along c, a contrast of 15 points.", "The absorption of a small sphere of it in water has no strong, clear peak between 0.5 and 5 eV, but rises to 50 μm² per μm³ by 5 eV. The sphere's plasmon needs ε₁ near −3.5 and a small ε₂.", "From 0.51 eV to 1.10 eV, ε₁ is negative for one polarisation and positive for another, and that is the widest of several such stretches. But to count as hyperbolic it has to be larger in size than ε₂ in both, and no such range is 0.05 eV wide. Within that stretch it comes nearest at 0.93 eV, where ε is 1.0 + 21i along a, −14 + 17i along b and 12 + 14i along c."]}, "run_times": {"this_property": ["r²SCAN single point with independent-particle optics (6 atoms, 768 k-points, 384-point k-mesh for the optics, 70 bands, k·p interpolation between the k-points): 43 s on 4 vCPUs (AMD EPYC)."]}}